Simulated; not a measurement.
{"formula": "Mg2RuGe2", "space_group": "C2/m", "property": "orbital make-up of the electronic states", "method": {"name": "r²SCAN, with Löwdin's projections of the states", "program": "our DFT code", "known_error": "In our tests on 61 crystals, our DFT code and VASP agreed within 0.05 eV on a centre and 1 point on a share nine times in ten, but another choice of orbitals often changes a share by 10 to 60% of itself, and typically moves a centre by 0.1 eV, or by 0.3 for an early metal's d and 0.7 for a metal's p."}, "notes": ["Our DFT code projects the states on free atoms' orbitals, made orthogonal by Löwdin's method, and our own script averages over energy, so counts and shares are approximate.", "A shell's centre is the mean energy of the middle 80% of its filled states, over all its element's atoms, and its marks are the means around their 10% and 90% points. Its count includes its share of the bonds, so a formally empty shell has one too.", "Energies are from the Fermi level, and states are counted down to −12 eV, or −17 for Ge 4s and Ge 4p. A shell may have gaps between its marks, so its centre is a mean and needn't be a level. Weight in a distant band can pull a mark far out, and the centre too.", "Densities of states are of both spins, and are converged to about 5%, except beside narrow peaks and in dips. Those at the Fermi level are averaged over about 0.1 eV, so beside a steep edge they take in its tail.", "The rest of the states lies in shells that aren't named, such as most elements' outer s, or in no orbital, as between the atoms. Most metals' empty p shells aren't projected on, so their neighbours' counts and shares take in part of that weight."], "structure": {"cell": {"a": 10.014, "b": 4.138, "c": 9.787, "beta": 117.9}, "sites": [["Mg", "4i", 0.0051, 0, 0.176], ["Mg", "4i", 0.19, 0, 0.6118], ["Ru", "4i", 0.2772, 0, 0.1338], ["Ge", "4i", 0.3572, 0, 0.9332], ["Ge", "4i", 0.4863, 0, 0.6214]], "relaxed_in": "r²SCAN", "starting_structure": "a calculated one from the Open Quantum Materials Database"}, "values": {"filled_shells": {"Ru 4d": {"electrons_per_atom": 7.7, "centre_eV": -2.4, "lower_mark_eV": -4.9, "upper_mark_eV": -0.6}, "Ge 4s": {"electrons_per_atom": 1.5, "centre_eV": -8.98, "lower_mark_eV": -11.0, "upper_mark_eV": -3.9}, "Ge 4p": {"electrons_per_atom": 3.4, "centre_eV": -3.4, "lower_mark_eV": -6.4, "upper_mark_eV": -0.9}}, "states_at_the_fermi_level_per_eV_per_atom": 0.41, "mean_states_per_eV_per_atom_in_ranges_from_the_fermi_level": {"−1.5 to 0 eV": 0.5, "−0.3 to 0 eV": 0.43, "0 to 0.3 eV": 0.39, "0 to 1.5 eV": 0.3}, "shares_at_the_fermi_level_percent": {"Ru 4d": 44, "Ge 4p": 37, "Ge 4s": 4, "the rest": 16}, "states_at_the_fermi_level_per_eV_per_atom_of_its_element": {"Ru 4d": 0.9, "Ge 4s": 0.036, "Ge 4p": 0.38}}, "ground_state": {"method": "r²SCAN", "program": "our DFT code", "energy_above_hull_meV_per_atom": 80, "magnetic_order": "none"}, "notes_on_the_results": {"notes": ["Within 1.5 eV of the Fermi level the density of states, per eV and atom and averaged over about 0.1 eV, is highest (0.63) at −0.65 eV. Within 1.5 eV of the Fermi level it is lowest (0.24) at +0.90 eV."]}, "run_times": {"this_property": ["Our DFT code, r²SCAN single point with density of states (10 atoms, 10×10×10 k-mesh, 18×18×18 k-mesh for the density of states): 96 s on 16 vCPUs (AMD EPYC)."]}}